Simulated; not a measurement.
{"step": "Mo(N(CH3)2)4* → Mo(N(CH3)2)3* + N(CH3)2*", "covered_by": "N(CH3)2*, 2 in the cell, or 1.2 a nm²", "face": "tetragonal MoSi₂(112)", "about": "Part of a network of reactions for the thermal atomic layer deposition of MoSi2 on itself. The slab was cut from the crystal at rev-vdW-DF2's lattice (a = 3.215, c = 7.867 Å), and is 8.3 Å thick, with its lowest 57% of atoms held and Si outermost. In rev-vdW-DF2 it had the lowest surface energy of 19 endings of 9 low-index faces that aren't polar, each in its smallest cell, at chemical potentials midway between those of the film's equilibria with its two neighbouring solids. In rev-vdW-DF2's tests of this slab with Cl, CO and an adatom, a finer k-mesh than the energies' moved an energy of adsorption by up to 0.02 eV (1.8%), a wider cell (where the site was the same) by 0.03 eV (2.3%), and more held layers by 0.09 eV (7.4%), where the percentages are of those energies' mean size. Its outer atoms shift off their symmetric places, in patterns that lie within 0.02 eV a cell of one another. The film is taken to be this form of the crystal, though it may grow in another, or be amorphous.", "method": "Plane-wave PAW DFT in our DFT code. rev-vdW-DF2 made the structures and vibrations, from starts that learned potentials proposed, and r²SCAN+rVV10, optB88-vdW and RPBE are single points on those structures. optB88-vdW is close kin to rev-vdW-DF2, so their agreement shows little. RPBE has no dispersion, so it binds large fragments too weakly, to the slab and to each other. A star marks what is adsorbed. Energies are electronic, with no zero-point energy unless they say so. PET-MAD ran with D3 dispersion. The slab is Mo32Si80, with its lowest 64 atoms held, in a cell of 1.65 nm² by 27.5 Å, with a dipole correction. Its k-mesh is 2×2 shifted for structures and 2×2 shifted for energies, which are extrapolated from a Gaussian smearing of 0.2 eV. Each energy had a search for lower electronic states. rev-vdW-DF2's also tested for a magnet, and the other methods have spin only where it found one. In a bond or a structure the slab's atoms are marked (s) and the layer's (l), and z is from the slab's highest atom under the layer alone. Atoms count as bonded within 1.22 times the sum of their covalent radii plus 0.1 Å, and hollows of different stacking aren't told apart. Wavenumbers are with the slab held still, so by the reduced mass the stretch of a bond to one of its atoms is too low, by up to about half where that atom is much the lighter. The layer is held still too, so the stretch of a heavy atom's bond to one of its light atoms can be several times too low. The layer's copies are spectators, and whatever the equation names is added to them. Every structure has that same count, which stay whole on the slab but are arranged anew, and its energy is taken against the layer alone, as its own search arranged it, which needn't be the lowest way. What is added can squeeze the spectators into the rest of a small cell, which can cost more than on a wide face at this coverage. Only a metal atom that is added, bare or in a complex, may bond to spectators, and not if one of its ligands is their like. Any other bond to one counts as another species, and so as another step. Whether such a layer would form, or last at a process's temperature, isn't tested here. Each reactant and product is at its lowest found, in a cell of its own with the whole layer. But Mo(N(CH3)2)4* was sought by landing the free molecule, so a lower form may lie behind a barrier. A path may pass through such a form, and the values still count from the given one.", "the_layer_alone_in_rev-vdW-DF2": {"copies_by_their_bonds": {"N to 1 Si": 2}}, "search": "The learned potential PET-MAD began 18 scans and 40 guesses with the bonds half made, tried tops in 160 further arrangements of the spectators, and refined the lowest. DFT tried 3 of its lowest paths, and a lower one may exist. Moves between sites, of the spectators too, are taken to be faster than the step.", "known_errors": ["Against 15 barriers of small molecules on Ru, Rh, Ir and NiAl, derived from measurements (three are those of functionals that match molecular beams, one of them RPBE), the mean absolute error was 0.41 eV (46% of the mean size) in rev-vdW-DF2, 0.50 (55%) in r²SCAN+rVV10, 0.35 (39%) in optB88-vdW and 0.16 (18%) in RPBE. On average rev-vdW-DF2 put the 7 from the gas 0.56 eV (77%) too low, the 5 splittings on the surface 0.29 eV (31%) too low and the 3 recombinations 0.28 eV (22%) too high. In rev-vdW-DF2, 29 differences between them of over 0.2 eV (0.87 on average) were 58% off, and 86% had the right sign. So rev-vdW-DF2 missed our pass mark (0.2 eV and 25%, with differences under 50% off and 85% right in sign). RPBE met it. Trends between faces are barely tested. No measured case had a halogen, a precursor or a large ligand, or was on Mo or a silicide.", "In all 26 whole reactions that were checked against tabulated enthalpies (of metal halides, carbonyls and RuO₄), all four methods put the way from the gaseous precursor to the film too far uphill, by a mean 1.6 to 1.9 eV a molecule (47% to 57% of the mean size). Their spread doesn't show this error, and how it's shared among the steps is unknown.", "That check is of clean faces. Among spectators only two values were checked, water's binding among O on Ru and CO's barrier to burning among O on Rh (with 0.44 of a layer, against the measured 0.5), and the mean absolute error was 0.18 eV (20% of the mean size) in rev-vdW-DF2, 0.33 (37%) in r²SCAN+rVV10, 0.18 (21%) in optB88-vdW and 0.27 (30%) in RPBE. These are too few for a pass.", "A lower arrangement may exist. A fragment that is no step's reactant has seldom had such a start.", "Of 161 random states and tops on covered faces, a search twice as long from another seed found one lower by over 0.1 eV for 29 (18%), by 1.12 eV at most, and only a higher one for 25. It found one for 1 of the 2 that had none.", "In 14 random cases with no spin in the narrower cells, VASP's r²SCAN+rVV10 gave the saddles' heights over their two ends within 0.008 eV of this program's on average (1.0% of their mean size), and 0.04 eV at worst."], "outcome": "The top is a saddle that was converged on DFT's forces, with a negative curvature along its mode. DFT relaxations from its two sides gave the structures before and after it. Those could stop at 0.05 eV/Å, so either may be a shelf and no true minimum.", "top_above_the_reactants_eV": {"covered": {"rev-vdW-DF2": 0.01, "r²SCAN+rVV10": -0.04, "optB88-vdW": 0.0, "RPBE": 0.0, "range": "0.05 eV, of values near zero (0.05 eV without RPBE)"}}, "top_above_the_free_molecule_eV": {"covered": {"rev-vdW-DF2": -3.19, "r²SCAN+rVV10": -3.49, "optB88-vdW": -3.32, "RPBE": -0.15, "range": "3.34 eV, 132% of their mean size (0.30 eV without RPBE)", "signs": "agree"}}, "top_above_the_products_eV": {"covered": {"rev-vdW-DF2": 2.43, "r²SCAN+rVV10": 2.51, "optB88-vdW": 2.3, "RPBE": 2.73, "range": "0.43 eV, 17% of their mean size (0.21 eV without RPBE)"}}, "reaction_energy_eV": {"covered": {"rev-vdW-DF2": -2.42, "r²SCAN+rVV10": -2.55, "optB88-vdW": -2.29, "RPBE": -2.73, "range": "0.44 eV, 18% of their mean size (0.26 eV without RPBE)", "signs": "agree"}}, "entrance": "PET-MAD pressed the molecule through the layer onto the slab and lifted it off in several ways, and DFT relaxed only the highest point of the lowest one or two, with the height of its centre held and springs that keep its bonds from stretching far, which can raise it. A point whose layer then moved by over 0.8 Å is passed over, so the easiest way in may be lower. It lay 5.5 Å from the slab, and at -0.28 eV against the free molecule in rev-vdW-DF2. So no clear barrier over the gas was seen, but the potential may hide one further in. The layer moved by up to 0.7 Å in that relaxation, so a point further in may lie higher.", "rates": {"about": "By transition-state theory, at kT/h over the highest in free energy of the top and the two sides, with no tunnelling, diffusion or count of equivalent paths. Where two fragments meet, a constant is per site, and is to be multiplied by both coverages. The adsorbate's atoms vibrate harmonically on a rigid slab, with imaginary modes and those under 50 cm⁻¹ raised to that, which understates the entropy of what is loosely bound. They leave out the layer's own vibrations and the entropy of its arrangements.", "°C": [200, 300, 400], "forward": {"rev-vdW-DF2_zero_point_change_to_the_top_eV": -0.02, "rev-vdW-DF2_prefactor_over_the_top_at_300_°C_per_s": "4.4e+12", "log10_rate_constant_per_s": {"rev-vdW-DF2": [12.7, 12.7, 12.7], "r²SCAN+rVV10": [13.0, 13.1, 13.1], "optB88-vdW": [12.8, 12.8, 12.8], "RPBE": [12.8, 12.8, 12.8], "range": [0.3, 0.4, 0.4], "range_without_RPBE": [0.3, 0.4, 0.4]}}, "backward": {"rev-vdW-DF2_zero_point_change_to_the_top_eV": 0.01, "rev-vdW-DF2_prefactor_over_the_top_at_300_°C_per_s": "6.2e+11", "log10_rate_constant_per_s": {"rev-vdW-DF2": [-14.2, -9.7, -6.5], "r²SCAN+rVV10": [-15.2, -10.4, -7.1], "optB88-vdW": [-12.7, -8.5, -5.5], "RPBE": [-17.3, -12.3, -8.7], "range": [4.6, 3.8, 3.2], "range_without_RPBE": [2.5, 1.9, 1.6]}}, "from_the_gas": {"about": "Of an ideal gas that is trapped at every collision, and then either leaves or takes this step, on 15 sites a nm². It assumes a free way to where the path begins, which may be a ready hole in the layer, so the real chance may be orders of magnitude lower.", "collisions_per_site_and_s_at_10_Pa": [4900.0, 4400.0, 4100.0], "log10_chance_per_collision_if_the_way_in_is_free": {"rev-vdW-DF2": [0.0, 0.0, 0.0], "r²SCAN+rVV10": [0.0, 0.0, 0.0], "optB88-vdW": [0.0, 0.0, 0.0], "RPBE": [-10.1, -10.1, -10.0], "range": [10.1, 10.1, 10.0], "range_without_RPBE": [0.0, 0.0, 0.0]}}}, "in_rev-vdW-DF2": {"apart": {"Mo(N(CH3)2)4*": "Mo to 3 Si; N to 1 Si (×2)", "Mo(N(CH3)2)3*": "Mo to 2 Mo and 5 Si; N to 1 Si (×3)", "N(CH3)2*": "N to 1 Si"}, "along_the_path": {"before": {"eV_against_the_top_on_the_structures_mesh": -0.03, "parting_Mo1–N15_Å": 2.51, "bonded": "Mo to 3 Si; N to 1 Si (×2)"}, "top": {"eV_against_the_top_on_the_structures_mesh": 0.0, "parting_Mo1–N15_Å": 2.96, "bonded": "Mo to 2 Si; N to 1 Si (×2)"}, "after": {"eV_against_the_top_on_the_structures_mesh": -0.03, "parting_Mo1–N15_Å": 3.46, "bonded": "Mo to 2 Si; N to 1 Si (×2)"}}, "at_the_top": {"bonds_to_the_slab_Å": {"Mo1–Si(s)": [2.55, 2.56], "N15–Si(s)": [1.78], "N24–Si(s)": [1.87]}, "own_bonds_Å": {"Mo1–N6": 1.99, "C2–N6": 1.46, "N6–C7": 1.45, "C11–N15": 1.48, "N15–C16": 1.46, "Mo1–N24": 2.22, "C20–N24": 1.47, "N24–C25": 1.48, "Mo1–N33": 1.96, "C29–N33": 1.46, "N33–C34": 1.46}, "bader_charge_e": -0.77, "bader_charges_e": {"Mo1": 1.33, "C2": 0.34, "N6": -1.03, "C7": 0.32, "C11": 0.3, "N15": -1.37, "C16": 0.32, "C20": 0.3, "N24": -1.33, "C25": 0.29, "C29": 0.32, "N33": -0.99, "C34": 0.32}, "work_function_eV": {"the_layer_alone": 4.12, "with_it": 3.37}, "wavenumbers_cm-1": "27 51 71 76 87 109 116 128 146 153 172 176 181 200 213 236 239 249 261 264 273 283 289 293 304 309 312 327 342 343 357 370 388 391 455 498 534 540 547 896 902 921 930 1002 1010 1013 1023 1042 1049 1068 1074 1090 1091 1111 1112 1116 1129 1131 1132 1202 1204 1210 1212 1370 1371 1374 1381 1391 1393 1398 1402 1404 1408 1413 1419 1421 1421 1428 1428 1433 1435 1440 1443 1453 1455 1459 1467 2835 2850 2862 2867 2873 2881 2881 2892 2912 2916 2917 2922 2924 2971 2984 2984 3017 3025 3032 3034 3035 3039 3046 3059", "to_the_nearest_spectators_Å": ["H14–H(l) 2.34", "H21–C(l) 2.65"], "structure_Å": "Mo1 0.00 0.00 1.52; C2 -1.84 -0.09 3.97; H3 -1.46 -0.62 4.87; H4 -2.94 -0.12 4.03; H5 -1.50 0.95 4.02; N6 -1.36 -0.76 2.77; C7 -1.98 -2.06 2.69; H8 -1.60 -2.64 1.84; H9 -1.83 -2.64 3.62; H10 -3.08 -1.96 2.54; C11 -3.39 1.92 2.26; H12 -3.37 2.01 3.35; H13 -3.76 0.92 1.98; H14 -4.10 2.68 1.87; N15 -2.04 2.14 1.70; C16 -1.41 3.29 2.34; H17 -1.22 3.08 3.40; H18 -0.47 3.53 1.84; H19 -2.06 4.19 2.27; C20 1.14 -2.86 2.40; H21 1.99 -3.57 2.33; H22 0.88 -2.72 3.47; H23 0.29 -3.29 1.87; N24 1.53 -1.58 1.79; C25 2.84 -1.18 2.36; H26 2.77 -1.09 3.45; H27 3.59 -1.95 2.11; H28 3.17 -0.22 1.93; C29 1.17 0.82 4.17; H30 0.67 1.58 4.80; H31 2.24 0.81 4.45; H32 0.74 -0.16 4.41; N33 1.00 1.14 2.75; C34 1.81 2.31 2.44; H35 2.89 2.08 2.54; H36 1.58 3.13 3.15; H37 1.63 2.67 1.42; Si(s) 0.40 1.38 -0.59; Si(s) 1.38 -1.46 -0.07; Si(s) -2.07 2.08 -0.08; H(l) -5.66 3.78 3.23; C(l) 3.78 -5.51 2.52"}}, "notes": ["On the clean face's lowest proposed path DFT found no saddle, as it only falls towards the products, so there is no top to compare.", "Some of the clean face's values are from a cell of another width.", "Where a top lies below the reactants or the products, the barrier is only the rise to the higher of those."], "doubts": ["Some of these results are doubtful; see the notes after them."], "notes_on_the_results": {"doubts": ["On a rigid slab the saddle has no imaginary mode, so its lowest one is left out of the rates.", "In rev-vdW-DF2 the minimum just after the top is shallow, and lies about 2.40 eV above the products' own states. The way on from there wasn't followed, so the barrier may be too low."]}, "run_times": ["a search for a fragment's layers with the learned potential PET-MAD (229 atoms): 10,271 s on 16 vCPUs (AMD EPYC).", "anneals by molecular dynamics, and relaxations with a learned potential, and not DFT (130 atoms): 50 s on one shared H100.", "relaxations with a learned potential, and not DFT (130 atoms): 1 s on one shared H100.", "rev-vdW-DF2 relaxation of a slab in our DFT code, 4 runs (130 atoms): 186 to 1,088 s each on 16 vCPUs (AMD EPYC, Intel Xeon).", "rev-vdW-DF2 single point on a slab in our DFT code, with a search for lower electronic states, 4 runs (130 to 167 atoms): 33 to 224 s each on 16 vCPUs (AMD EPYC).", "a search for a fragment's poses with the learned potential PET-MAD (149 atoms): 2,435 s on 16 vCPUs (AMD EPYC).", "a search for a step's saddles with the learned potential PET-MAD, 2 runs (149 to 167 atoms): 4,072 to 4,707 s each on 16 vCPUs (AMD EPYC).", "a search for a fragment's poses among spectators with the learned potential PET-MAD (167 atoms): 3,776 s on 16 vCPUs (Intel Xeon).", "rev-vdW-DF2 search for a saddle and its ends in our DFT code, with the learned potential PET-MAD choosing the steps (167 atoms): 1,690 s on 16 vCPUs (AMD EPYC).", "r²SCAN+rVV10 single point on a slab in our DFT code, with a search for lower electronic states, 2 runs (130 to 167 atoms): 100 to 139 s each on 16 vCPUs (AMD EPYC).", "optB88-vdW single point on a slab in our DFT code, with a search for lower electronic states, 2 runs (130 to 167 atoms): 36 to 153 s each on 16 vCPUs (AMD EPYC, Intel Xeon).", "RPBE single point on a slab in our DFT code, with a search for lower electronic states, 2 runs (130 to 167 atoms): 30 to 91 s each on 16 vCPUs (AMD EPYC, Intel Xeon).", "rev-vdW-DF2 force constants of an adsorbate by finite differences in our DFT code, 7 runs (167 atoms): 668 to 1,287 s each on 16 vCPUs (AMD EPYC, Intel Xeon)."]}